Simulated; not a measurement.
{"property": "adsorption energy", "adsorbate": "HfBr4", "adsorbate_name": "hafnium tetrabromide", "adsorbate_formula": "Br4Hf", "surface": "bare W(110)", "series": ["Adsorption of compounds of Hf on bare W(110), changing the ligands", "Adsorption of the compounds MBr4 on bare W(110), changing the central atom M", "Adsorption of HfBr4 on the close-packed faces of bare metals, changing the metal", "Adsorption of HfBr4 on the metals, nitrides and oxides that meet in selective deposition, changing the surface"], "definition": "The energy of the slab with one adsorbate, less those of the relaxed clean slab and the free adsorbate, so that a negative one means binding. It has no zero-point, thermal or spin–orbit term.", "method": "Plane-wave PAW DFT, with a dipole correction and Gaussian smearing of 0.2 eV, extrapolated to none. r²SCAN+rVV10 relaxed the slabs at a cutoff of 570 eV with a Γ-centred 3×3 mesh. rev-vdW-DF2 and vdW-DF2 each relaxed the lowest structure and its references again, with no search of its own (so a looser form may be lower in it) and with the slab scaled to its own lattice, at 510 eV (570 for vdW-DF2). The free adsorbate is in a box, at Γ with 0.01 eV of smearing. The DFT code's cutoffs are the middle of a smooth edge, and its single points have its search for lower electronic states. The slab's runs have no spin.", "slab": "The slab was cut from the bulk crystal, with 4 atomic layers. The lowest 2 are held at the bulk's places. Its cell has 64 W, and one adsorbate on one side, which is 0.88 per nm².", "search": "The learned potential PET-MAD with D3 and another learned potential proposed poses from 208 starts and 48 further moves. DFT took a few steps in 12 trials, and went on to relax 5. The search was for the whole molecule, and didn't look for its reactions, whose products may lie much lower. Starts were put in contact, so a barrier may lie between the gas and a structure here.", "known_errors": "Against 16 measured energies of NH₃ and small organic molecules on Cu, Ag, Au and Pt, r²SCAN+rVV10 failed our check. It missed them by 0.22 eV on average (31% of their mean), always binding too strongly, and changes between like cases by 0.22 eV (42%). The other methods' errors in the energies were 11% in rev-vdW-DF2, 34% in vdW-DF2 and 55% in RPBE (4 cases). None of those adsorbates had Br or Hf. Against the RPA on its own structures, on Cu, Ru, Mo and TiN, r²SCAN+rVV10 bound molecules more strongly by 0.42 eV on average (44%, in 38 cases), and atoms and radicals by 0.45 eV (12%, in 17). rev-vdW-DF2 did so by 21% and 13%. In 70 random cases, two searches that were at least as thorough as this one differed by over 0.05 eV in five (by up to 1.2 eV, or about 50%), and in a sixth only one of them found a minimum with the molecule whole. So a lower structure is missed in a few per cent or more. In 25 cases, 1.3 to 2 times the area moved the energy by 0.02 eV on average (1%), and 0.19 at most. On ten metallic faces two more held layers moved CO's and O's energies by 0.06 eV on average (2%), and by 0.13 at most.", "adsorption_energy_eV": {"r²SCAN+rVV10": -3.64, "rev-vdW-DF2": -3.23, "vdW-DF2": -1.81}, "agreement": "The 3 functionals agree on the sign. They span 1.83 eV, or 50% of r²SCAN+rVV10's value.", "lower_product_from_another_start": {"about": "So in r²SCAN+rVV10 the whole adsorbate is at best metastable. The barrier to this wasn't calculated and may be high, and other products may lie lower.", "binding": "It is split into Br2Hf (bonded to the surface's W) and 2 × Br (bonded to the surface's W). Within the adsorbate 2 Br–Hf bonds opened.", "energy_from_the_same_zero_eV": {"r²SCAN+rVV10": -3.89, "rev-vdW-DF2": -3.49, "vdW-DF2": -2.0}}, "log10_of_the_desorption_rate_per_s": {"about": "Only an estimate, which takes the binding energy for the barrier. Its prefactor of 1e16 per second is assumed, and could be off by two or three powers of ten. Each 0.1 eV of error in the energy is about another, and r²SCAN+rVV10 mostly binds too strongly, so the true rate is probably higher, and may lie outside the range. A reaction may come first.", "150 °C": {"r²SCAN+rVV10": -27, "range_over_the_functionals": [-27, -6]}, "300 °C": {"r²SCAN+rVV10": -16, "range_over_the_functionals": [-16, 0]}}, "in_r²SCAN+rVV10": {"geometry": {"about": "A bond here is a distance within 0.4 Å of the sum of two covalent radii, or 0.3 Å with H.", "binding": "Its Hf is bonded to 1 W of the surface; 2 of its Br are each bonded to 1 W of the surface; 2 of its Br are each bonded to 2 W of the surface.", "bonds_to_the_surface": {"adsorbate Hf (which had bonds to 4 Br) to surface W": {"ang": [2.53], "bond_index_ICOBI": [1.02]}, "adsorbate Br (which had bonds to 1 Hf) to surface W": {"ang": [2.75, 2.75, 2.78, 2.78, 2.86, 2.86], "bond_index_ICOBI": [0.33, 0.33, 0.27, 0.27, 0.24, 0.24]}}, "height_of_its_lowest_Hf_over_the_outermost_W_ang": 2.34, "its_most_changed_bonds_free_and_adsorbed_ang": {"Br–Hf": [[2.446, 2.708], [2.446, 2.703], [2.446, 2.648], [2.446, 2.648]]}, "largest_move_in_the_slab_but_for_H_ang": {"W": 0.19}, "shortest_distance_to_its_periodic_images_ang": 5.81}, "parts_of_the_energy_eV": {"straining_the_slab": 0.51, "straining_the_adsorbate": 2.99, "between_its_periodic_images_without_the_slab": 0.0, "joining_the_two_in_those_shapes": -7.14}, "rVV10's_term_within_the_whole_eV": -0.97, "bader_charges_e": {"net_on_the_adsorbate's_atoms": -0.75, "at_its_closest_bonds_before_and_after": {"adsorbate Hf (which had bonds to 4 Br)": [2.22, 1.7], "adsorbate Br (which had bonds to 1 Hf)": [-0.56, -0.62], "surface W": [-0.06, -0.4]}}, "dipole_of_the_free_adsorbate_debye": 0.0, "work_function_clean_and_covered_eV": [4.99, 4.45], "d_band_centre_of_the_clean_site_from_the_fermi_level_eV": {"W": 0.0}, "vibrations": {"about": "Harmonic and unscaled. The slab is fixed but for atoms bonded to the adsorbate (unless 6.5 or more times as heavy as their partner), so some modes are partly the slab's. The zero-point change is with all of it fixed. The adsorbed list has only modes with over 12% of their kinetic energy on the adsorbate. Modes against the surface are rough, and those under 100 cm⁻¹ aren't listed.", "free_per_cm": [277, 275, 275, 234], "adsorbed_per_cm": [232, 188, 171, 170, 157, 156, 152, 149, 137, 116, 114, 110, 108], "change_of_zero_point_energy_on_adsorption_eV": 0.01}, "other_relaxed_structures": [{"binding": "Its Hf is bonded to 4 W of the surface; 2 of its Br are each bonded to 3 W of the surface; 2 of its Br are each bonded to 1 W of the surface.", "closest_bonds": ["adsorbate Hf (which had bonds to 4 Br) to surface W, 2.72 Å", "adsorbate Hf (which had bonds to 4 Br) to surface W, 2.72 Å"], "energy_from_the_same_zero_eV": -3.56}, {"binding": "Its Hf is bonded to 4 W of the surface; 3 of its Br are each bonded to 1 W of the surface.", "closest_bonds": ["adsorbate Hf (which had bonds to 4 Br) to surface W, 2.76 Å", "adsorbate Hf (which had bonds to 4 Br) to surface W, 3.08 Å"], "energy_from_the_same_zero_eV": -3.54}, {"binding": "Its Hf is bonded to 4 W of the surface; 2 of its Br are each bonded to 1 W of the surface; 2 of its Br are each bonded to 2 W of the surface.", "closest_bonds": ["adsorbate Hf (which had bonds to 4 Br) to surface W, 2.72 Å", "adsorbate Hf (which had bonds to 4 Br) to surface W, 2.72 Å"], "energy_from_the_same_zero_eV": -3.54}], "structure": {"about": "In Å, from the slab's nearest atom, with z along the outward normal.", "cell_ang": [[10.951, 0.0, 0.0], [-3.65, 10.325, 0.0], [0.0, 0.0, 28.0]], "adsorbate": ["Hf 0.00 0.00 2.53", "Br -2.39 -1.25 2.68", "Br -1.10 2.35 3.05", "Br 1.10 -2.35 3.05", "Br 2.39 1.25 2.69"], "nearest_atoms_of_the_slab": ["W 0.00 0.00 0.00", "W -0.93 2.56 0.31", "W 0.92 -2.55 0.31", "W -2.77 -0.01 0.23", "W 2.77 0.01 0.23", "W -1.82 -2.59 0.22", "W 1.81 2.59 0.22", "W -4.59 -2.59 0.17", "W 4.59 2.59 0.17", "W 3.65 -2.57 0.18", "W -3.65 2.57 0.18"]}}, "as_the_other_functionals_relaxed_it": {"rev-vdW-DF2": {"lattice_longer_by_percent": 0.3, "bond_from_its_Hf_to_W_ang": 2.55}, "vdW-DF2": {"lattice_longer_by_percent": 2.7, "binding": "Its Hf is bonded to 1 W of the surface; 4 of its Br are each bonded to 1 W of the surface.", "bond_from_its_Hf_to_W_ang": 2.67}}, "orbital_levels_from_the_vacuum_eV": {"about": "An empty level within 1.2 eV of the vacuum is left out.", "r²SCAN+rVV10": {"free_adsorbate": {"highest_filled": -7.93, "lowest_empty": -2.91}}}, "runs_below": "They are those on the slab with its adsorbate, and any that ran out of memory. The references' had like inputs, and are left out with their warnings. The first steps were stopped after six on purpose, which the DFT code can call a failure.", "run_times": ["relaxations with a learned potential, and not DFT (69 atoms): 28 s on one shared H100.", "search for poses with the learned potential PET-MAD-S 1.6.0 and D3 (69 atoms): 385 s on 16 vCPUs (Intel Xeon).", "r²SCAN+rVV10 first steps from several poses in the DFT code, 4 runs (69 atoms): 559 to 1,273 s each on 8 vCPUs (AMD EPYC).", "r²SCAN+rVV10 relaxation (69 atoms): 170 s on 8 vCPUs (AMD EPYC).", "r²SCAN+rVV10 forces at displaced structures, for vibrations, in the DFT code (69 atoms): 9,141 s on 8 vCPUs (AMD EPYC).", "run in the DFT code that needed more memory, 2 runs: 329 to 476 s each on 8 vCPUs (AMD EPYC).", "r²SCAN+rVV10 single point (69 atoms): 491 s on 16 vCPUs (AMD EPYC).", "r²SCAN+rVV10 single point, 4 runs (69 atoms): 386 to 433 s each on 8 vCPUs (AMD EPYC).", "rev-vdW-DF2 relaxation, 2 runs (69 atoms): 688 to 727 s each on 8 vCPUs (Intel Xeon).", "rev-vdW-DF2 single point, 2 runs (69 atoms): 102 to 126 s each on 8 vCPUs (AMD EPYC).", "vdW-DF2 relaxation, 2 runs (69 atoms): 622 to 672 s each on 8 vCPUs (AMD EPYC).", "vdW-DF2 single point, 2 runs (69 atoms): 85 to 88 s each on 16 vCPUs (AMD EPYC)."]}